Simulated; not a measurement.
{"formula": "CdSO4·H2O", "space_group": "P2_1/c", "property": "Bader charges", "method": {"name": "r²SCAN, with Bader's analysis of the density", "program": "our DFT code", "known_error": "In our tests on over 100 crystals, our DFT code's and VASP's mean charges of an element differed by 0.01 e in the median, and by about 0.3 e at most, in perchlorates, where our DFT code's match a calculation with all the electrons."}, "notes": ["Sites are numbered by element in the order of the structure's list, and are given only where an element's atoms differ by 0.05 e or more.", "A Bader charge is not an oxidation state: in a salt it's usually smaller, and in an alloy it also counts how the atoms share the space.", "Our own script averages the atoms' charges, and gives any maximum of the density on a bond between two like atoms of a non-metal or metalloid to those atoms.", "The remaining notes are on the crystal's structure and ground state.", "The gap in r²SCAN is typically 20 to 30% too narrow, by our tests."], "values": {"mean_charges_e": {"Cd": 1.47, "H": 0.65, "S": 4.08, "O": -1.37}, "charges_of_unlike_sites_e": {"O1": -1.39, "O2": -1.41, "O3": -1.24, "O4": -1.4, "O5": -1.41}, "mean_basin_volumes_Å3": {"Cd": 14.4, "H": 1.5, "S": 3.5, "O": 15.4}}, "structure": {"cell": {"a": 7.646, "b": 7.438, "c": 8.168, "beta": 122.5}, "sites": [["Cd", "4e", 0.2162, 0.2389, 0.4547], ["H", "4e", 0.2071, 0.5199, 0.6908], ["H", "4e", 0.4267, 0.0696, 0.3003], ["S", "4e", 0.2562, 0.6185, 0.2425], ["O", "4e", 0.1135, 0.7356, 0.6148], ["O", "4e", 0.1328, -0.0001, 0.7885], ["O", "4e", 0.2771, 0.098, 0.235], ["O", "4e", 0.3302, 0.5142, 0.1349], ["O", "4e", 0.4351, 0.6979, 0.4161]], "relaxed_in": "r²SCAN", "starting_structure": "a calculated one from the Materials Project"}, "ground_state": {"method": "r²SCAN", "program": "our DFT code", "energy_above_hull_meV_per_atom": 0, "magnetic_order": "none"}, "run_times": {"this_property": ["Our DFT code, r²SCAN single point with Bader charges (36 atoms, 5×5×5 k-mesh): 25 s on 16 vCPUs (AMD EPYC)."]}}